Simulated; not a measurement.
{"formula": "LiCu2Si", "space_group": "Fm-3m", "property": "plasma frequency and Fermi velocity", "method": {"name": "r²SCAN", "program": "The DFT code and BoltzTraP2 26.3.1", "known_error": "In our tests on 28 metals, its plasma frequencies missed the measured ones by 13% in the median and were mostly too high, most of all in the magnets Fe and FeSn, at 1.7 and 2.6 times the measured."}, "notes": ["BoltzTraP2 interpolated the bands from 145 irreducible k-points. The sums over the Fermi surface are at 300 K, without spin–orbit coupling. The plasma frequency is Drude's, unscreened. All electrons are taken to have one mean free path λ, which isn't calculated. Correlations that make electrons heavier are left out."], "caution": "The crystal's structure or ground state is in some doubt; see the notes after the results.", "values": {"plasma_frequency_eV": 7.78, "rms_fermi_velocity_1e5_m_per_s": 11.1, "resistivity_times_mean_free_path_1e-16_ohm_m2": 9.11}, "structure": {"cell": {"a": 5.701}, "sites": [["Li", "4a", 0, 0, 0], ["Cu", "8c", 0.25, 0.25, 0.25], ["Si", "4b", 0.5, 0.5, 0.5]], "relaxed_in": "r²SCAN", "starting_structure": "a measured one from the Crystallography Open Database"}, "ground_state": {"method": "r²SCAN", "program": "dft", "energy_above_hull_meV_per_atom": 10, "magnetic_order": "none"}, "notes_on_the_results": {"notes": ["The remaining notes are on the crystal's structure and ground state.", "Learned potentials relaxed some other structures of this formula and put them higher, and DFT didn't calculate them, so one may still be lower."]}, "run_times": {"this_property": ["r²SCAN single point with band energies, 3 runs (4 atoms, 1,024 k-points): from 5 s (bands at 72 k-points) to 7 s (bands at 320 k-points) on 4 vCPUs (AMD EPYC), summing to 19 s.", "BoltzTraP2, band interpolation and Boltzmann transport, 2 runs (4 atoms, 3 bands): 6 s (145 irreducible k-points) and 8 s (72 irreducible k-points) on 4 vCPUs (AMD EPYC).", "Together these used 2.2 vCPU-minutes."]}}